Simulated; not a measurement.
{"series": "dissociative adsorption, as the site changes (reaction: SbH₃(g) → SbH₂* + H*; crystal: Si; face: (110); cover of the other sites: H)", "what_changes": "the site", "about": "These values are gathered from the members' own records, and the series may have further members that aren't given here. A pair of members is compared in the methods that have both. The methods disagree on it if two put it in opposite orders, each by more than any stated margin, and it's otherwise too close to tell if one is within that margin. Signs are counted likewise. A percentage is null where the mean size is within the margin. Agreement between methods doesn't show that they're right.", "quantities": [{"quantity": "the largest rise on the whole way from the reactants to the products, any desorption included, in eV", "methods_and_checks": [{"for": ["at two bonded surface atoms (bare Si and bare Si)"], "about": "Plane-wave PAW DFT on slabs in the DFT code, with no zero-point terms. A learned potential proposed the structures, r²SCAN+rVV10 converged them, and any other method is a single point on those. This sort of step missed our check against measurements. Against 3 measured activation energies of hydrides' and HCl's sticking on Si(001) and Ge(001), with zero-point terms added and the lowest of our mechanisms for each, r²SCAN+rVV10 was off by 0.33 eV on average (98% of their mean size), and too low in each. On the same structures the error was 0.26 eV (77%) in HSE06-D3(BJ), 0.21 eV (62%) in rev-vdW-DF2, 0.19 eV (57%) in RPBE. An apparent activation energy of sticking is only a rough measure of the saddle's energy from the gas. RPBE has no dispersion term, so can put a state that dispersion binds, as it does a large adsorbed molecule, far too high. The methods' agreement is therefore also counted without it. A value “on a cluster” is a hybrid's on the slab, corrected to the named method on a cluster that is cut from it, and so isn't independent of that hybrid's."}, {"for": ["at two top atoms that face each other across a trough (bare Si and bare Si)"], "about": "Plane-wave PAW DFT on slabs in the DFT code, with no zero-point terms. A learned potential proposed the structures, r²SCAN+rVV10 converged them, and any other method is a single point on those. This sort of step missed our check against measurements. Against 3 measured activation energies of hydrides' and HCl's sticking on Si(001) and Ge(001), with zero-point terms added and the lowest of our mechanisms for each, r²SCAN+rVV10 was off by 0.33 eV on average (98% of their mean size), and too low in each. On the same structures the error was 0.26 eV (77%) in HSE06-D3(BJ), 0.21 eV (62%) in rev-vdW-DF2, 0.19 eV (57%) in RPBE. An apparent activation energy of sticking is only a rough measure of the saddle's energy from the gas. RPBE has no dispersion term, so can put a state that dispersion binds, as it does a large adsorbed molecule, far too high. The methods' agreement is therefore also counted without it."}], "members": [{"member": "at two bonded surface atoms (bare Si and bare Si)", "r²SCAN+rVV10": 0.12, "CCSD(T) on a cluster": 0.21, "HSE06-D3(BJ)": 0.16, "rev-vdW-DF2": 0.14, "RPBE": 0.08, "ωB97M-V on a cluster": 0.26}, {"member": "at two top atoms that face each other across a trough (bare Si and bare Si)", "note": "No saddle was found.", "r²SCAN+rVV10": 0.0}]}, {"quantity": "the reaction energy, in eV", "methods_and_checks": [{"for": ["at two bonded surface atoms (bare Si and bare Si)"], "about": "Plane-wave PAW DFT on slabs in the DFT code, with no zero-point terms. A learned potential proposed the structures, r²SCAN+rVV10 converged them, and any other method is a single point on those. This sort of step missed our check against measurements. Against 3 measured activation energies of hydrides' and HCl's sticking on Si(001) and Ge(001), with zero-point terms added and the lowest of our mechanisms for each, r²SCAN+rVV10 was off by 0.33 eV on average (98% of their mean size), and too low in each. On the same structures the error was 0.26 eV (77%) in HSE06-D3(BJ), 0.21 eV (62%) in rev-vdW-DF2, 0.19 eV (57%) in RPBE. An apparent activation energy of sticking is only a rough measure of the saddle's energy from the gas. RPBE has no dispersion term, so can put a state that dispersion binds, as it does a large adsorbed molecule, far too high. The methods' agreement is therefore also counted without it. A value “on a cluster” is a hybrid's on the slab, corrected to the named method on a cluster that is cut from it, and so isn't independent of that hybrid's."}, {"for": ["at two top atoms that face each other across a trough (bare Si and bare Si)"], "about": "Plane-wave PAW DFT on slabs in the DFT code, with no zero-point terms. A learned potential proposed the structures, r²SCAN+rVV10 converged them, and any other method is a single point on those. This sort of step missed our check against measurements. Against 3 measured activation energies of hydrides' and HCl's sticking on Si(001) and Ge(001), with zero-point terms added and the lowest of our mechanisms for each, r²SCAN+rVV10 was off by 0.33 eV on average (98% of their mean size), and too low in each. On the same structures the error was 0.26 eV (77%) in HSE06-D3(BJ), 0.21 eV (62%) in rev-vdW-DF2, 0.19 eV (57%) in RPBE. An apparent activation energy of sticking is only a rough measure of the saddle's energy from the gas. RPBE has no dispersion term, so can put a state that dispersion binds, as it does a large adsorbed molecule, far too high. The methods' agreement is therefore also counted without it."}], "members": [{"member": "at two bonded surface atoms (bare Si and bare Si)", "r²SCAN+rVV10": -2.78, "CCSD(T) on a cluster": -2.88, "HSE06-D3(BJ)": -2.93, "rev-vdW-DF2": -2.53, "RPBE": -2.01, "ωB97M-V on a cluster": -2.86}, {"member": "at two top atoms that face each other across a trough (bare Si and bare Si)", "r²SCAN+rVV10": -2.78, "HSE06-D3(BJ)": -3.0, "rev-vdW-DF2": -2.75, "RPBE": -2.19, "ωB97M-V": -3.17}], "agreement": {"margin": 0.03, "all methods but CCSD(T) on a cluster and RPBE and ωB97M-V on a cluster": {"on_each_member's_sign": {"agree": 2, "disagree": 0}, "on_each_pair's_order": {"agree": 0, "disagree": 0, "too_close_to_tell": 1}}, "all methods": {"on_each_member's_sign": {"agree": 2, "disagree": 0}, "on_each_pair's_order": {"agree": 0, "disagree": 0, "too_close_to_tell": 1}}, "HSE06-D3(BJ) against r²SCAN+rVV10": {"on_each_member's_sign": {"agree": 2, "disagree": 0}, "on_each_pair's_order": {"agree": 0, "disagree": 0, "too_close_to_tell": 1}, "mean_difference": -0.185, "mean_absolute_difference_as_percent_of_the_mean_size": 6.7, "mean_absolute_difference_in_changes_between_members_as_percent_of_their_mean_size": null}, "rev-vdW-DF2 against r²SCAN+rVV10": {"on_each_member's_sign": {"agree": 2, "disagree": 0}, "on_each_pair's_order": {"agree": 0, "disagree": 0, "too_close_to_tell": 1}, "mean_difference": 0.14, "mean_absolute_difference_as_percent_of_the_mean_size": 5.0, "mean_absolute_difference_in_changes_between_members_as_percent_of_their_mean_size": null}, "RPBE against r²SCAN+rVV10": {"on_each_member's_sign": {"agree": 2, "disagree": 0}, "on_each_pair's_order": {"agree": 0, "disagree": 0, "too_close_to_tell": 1}, "mean_difference": 0.68, "mean_absolute_difference_as_percent_of_the_mean_size": 24.5, "mean_absolute_difference_in_changes_between_members_as_percent_of_their_mean_size": null}}}]}